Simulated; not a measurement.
{"formula": "Au12Zn6In", "space_group": "R-3", "property": "Bader charges", "method": {"name": "r²SCAN, with Bader's analysis of the density", "program": "our DFT code", "known_error": "In our tests on over 100 crystals, our DFT code's and VASP's mean charges of an element differed by 0.01 e in the median, and by about 0.3 e at most, in perchlorates, where our DFT code's match a calculation with all the electrons."}, "notes": ["Sites are numbered by element in the order of the structure's list, and are given only where an element's atoms differ by 0.05 e or more.", "A Bader charge is not an oxidation state: in a salt it's usually smaller, and in an alloy it also counts how the atoms share the space.", "Our own script averages the atoms' charges, and gives any maximum of the density on a bond between two like atoms of a non-metal or metalloid to those atoms.", "Electrons between the atoms, as in an electride, count as an atom's unless the density has a maximum there.", "The values leave out spin–orbit coupling."], "values": {"mean_charges_e": {"Au": -0.38, "Zn": 0.61, "In": 0.91}, "charges_of_unlike_sites_e": {"Au1": -0.34, "Au2": -0.42}, "mean_basin_volumes_Å3": {"Au": 19.3, "Zn": 11.7, "In": 15.5}}, "structure": {"cell": {"a": 12.483, "c": 7.046}, "sites": [["Au", "18f", 0.0068, 0.1415, 0.3409], ["Au", "18f", 0.0593, 0.5045, 0.674], ["Zn", "18f", 0.0265, 0.7479, 0.3267], ["In", "3a", 0, 0, 0]], "relaxed_in": "r²SCAN", "starting_structure": "a calculated one from the Alexandria database"}, "ground_state": {"method": "r²SCAN", "program": "our DFT code", "energy_above_hull_meV_per_atom": 29, "magnetic_order": "none"}, "run_times": {"this_property": ["Our DFT code, r²SCAN single point with Bader charges (19 atoms, 7×7×7 k-mesh): 27 s on 16 vCPUs (AMD EPYC)."]}}